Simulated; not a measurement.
{"material": "amorphous Zr₃₅Hf₂₅La₂₅Ti₁₅ oxide", "nominal_atomic_percent": {"Hf": 8.7, "La": 8.7, "O": 65.22, "Ti": 5.22, "Zr": 12.17}, "how_its_cells_were_made": "The learned potential PET-MAD-S 1.6 cooled 6 melts of about 99 atoms (starting temperature 4400 to 4500 K) at 97 to 99 K/ps, with its pressure corrected to DFT's, to 45% of their starting temperature, and then to 300 K in a few ps. VASP, in r²SCAN+rVV10 without spin, then relaxed each glass's atoms and volume at 0 K. Springs kept the hot anions from pairing. So fast a quench leaves more disorder than a real glass has, and the composition may really crystallise or unmix.", "cell": "Number 6 of 6. One cell's values scatter about the glass's.", "atoms_in_the_cell": {"Hf": 9, "La": 10, "O": 67, "Ti": 5, "Zr": 12}, "structure": {"method": "A learned potential's quench, last relaxed in r²SCAN+rVV10 by our DFT code.", "cubic_cell_side_angstrom": 11.267, "positions_angstrom": {"Hf": [[8.26, 0.32, 5.95], [2.34, 6.61, 0.39], [0.34, 0.44, 4.16], [6.89, 9.82, 10.83], [2.65, 4.63, 8.62], [2.76, 2.39, 5.75], [3.8, 9.29, 9.78], [4.06, 9.24, 1.95], [9.92, 8.75, 8.22]], "La": [[1.42, 10.58, 7.38], [9.36, 0.82, 9.28], [1.11, 3.89, 2.88], [10.63, 4.61, 10.19], [9.12, 9.43, 3.07], [0.32, 6.27, 6.28], [9.11, 3.37, 4.49], [6.88, 6.04, 2.06], [0.72, 10.2, 0.21], [6.73, 0.53, 2.69]], "O": [[2.01, 6.85, 4.47], [9.05, 5.97, 0.85], [0.26, 10.24, 2.67], [3.14, 3.22, 10.27], [2.32, 8.25, 2.07], [4.9, 1.86, 3.24], [2.26, 8.43, 10.76], [2.78, 11.16, 10.03], [5.59, 10.19, 9.18], [2.78, 2.68, 1.54], [7.04, 7.41, 10.98], [4.25, 5.89, 11.21], [10.37, 0.57, 0.39], [9.19, 7.27, 7.0], [11.1, 10.25, 9.24], [6.59, 0.8, 7.01], [9.14, 2.84, 10.84], [0.9, 3.75, 5.31], [9.41, 1.87, 6.59], [7.97, 5.3, 9.18], [11.25, 3.42, 0.86], [7.34, 9.79, 1.54], [4.59, 7.48, 9.28], [1.38, 10.06, 4.99], [4.77, 2.63, 6.07], [10.98, 2.39, 8.93], [9.01, 10.37, 7.36], [2.93, 6.16, 7.32], [8.6, 9.23, 9.95], [3.4, 9.29, 7.79], [0.33, 8.47, 7.18], [1.71, 5.48, 10.22], [2.86, 5.36, 1.97], [2.14, 1.56, 3.84], [6.91, 4.08, 6.37], [7.31, 2.48, 9.1], [7.36, 0.47, 10.92], [7.26, 1.88, 4.55], [0.76, 1.24, 6.07], [7.6, 7.67, 3.63], [2.26, 2.97, 7.56], [8.12, 2.25, 1.78], [3.38, 0.47, 6.42], [10.02, 8.34, 1.04], [6.3, 6.64, 7.7], [0.59, 4.81, 8.05], [4.93, 10.11, 3.45], [4.96, 6.87, 5.21], [7.34, 4.61, 3.85], [10.3, 5.09, 3.28], [10.74, 2.0, 3.04], [7.34, 10.27, 4.54], [10.68, 7.7, 3.67], [0.54, 6.15, 1.26], [3.51, 4.13, 4.58], [9.75, 11.23, 4.55], [4.95, 9.36, 0.23], [5.14, 4.55, 2.65], [9.76, 4.58, 6.51], [4.92, 7.52, 2.74], [6.26, 4.39, 0.09], [5.51, 9.19, 6.32], [10.17, 7.15, 9.68], [4.89, 4.46, 8.67], [2.97, 10.99, 1.64], [4.64, 1.47, 8.69], [5.05, 1.94, 0.33]], "Ti": [[3.77, 1.53, 10.23], [3.34, 1.3, 2.49], [9.0, 7.58, 10.96], [10.34, 6.48, 2.14], [9.99, 2.14, 1.18]], "Zr": [[5.93, 2.92, 7.75], [4.99, 10.94, 7.3], [4.5, 7.46, 7.19], [8.07, 5.63, 7.26], [1.17, 8.6, 3.7], [3.72, 5.97, 3.82], [5.78, 3.42, 4.45], [7.17, 2.53, 11.09], [5.99, 5.99, 9.75], [6.02, 8.62, 4.41], [11.19, 2.99, 7.06], [4.26, 4.05, 0.83]]}}, "density": {"method": "The volume that VASP's r²SCAN+rVV10 gave after the learned potential's quench.", "known_error": "It was 4% from the measured density (root mean square) in 45 oxide glasses and dense films.", "g_per_cm3": 6.27}, "thermal_conductivity": {"method": "Calculated by the harmonic theory of Allen and Feldman, in r²SCAN+rVV10 without spin, by our plane-wave PAW DFT code. That relaxed the cell's atoms again at its volume, to 0.003 eV/Å, and found its force constants by perturbation theory, at 500 eV and Γ. They were interpolated to 4×4×4 wavevectors, with the long-ranged forces of the Born charges. A mode's diffusivity sums its couplings to the others by the heat flux, and we gave that sum's delta function a Gaussian's standard deviation of 0.99 meV, which is four spacings of the lower half of the modes. The modes have Bose–Einstein statistics, and the structure is frozen at every temperature. Anharmonicity, the long free paths of sound waves, any electrons' heat and a film's interfaces are left out.", "known_error": "It usually reads low, and it failed its check on films. For about 55 bulk oxide glasses at room temperature, it gave a median 0.8 of the measured value, and 0.65 to 1.1 for eight in ten. About a quarter of those were measured as diffusivities, which we multiplied by our own heat capacities. For 19 oxide and nitride films the median was 0.8 too, but that range was 0.5 to 1.6, and it predicted the changes between one laboratory's films no better than assuming none. In–Zn and In–Ga–Zn oxides read 0.45 to 0.75, and no oxide of Hf or Zr could be checked. Other temperatures are nearly unchecked, and the cold values can be much lower still, as Si₃N₄'s was at 100 K.", "at_300_k_w_per_m_k": 0.821, "along_x_y_and_z_at_300_k_w_per_m_k": [0.798, 0.849, 0.816], "by_temperature_w_per_m_k": {"100 K": 0.41, "150 K": 0.569, "200 K": 0.683, "250 K": 0.764, "300 K": 0.821, "400 K": 0.891, "500 K": 0.929, "600 K": 0.952}}, "dielectric_response": {"method": "Perturbation theory in r²SCAN+rVV10 by our DFT code, on a shifted 2×2×2 mesh, with the ions' part from the harmonic modes at Γ. One soft mode can dominate that part in a cell.", "known_error": "These weren't themselves checked against measurements. In 356 oxide cells both constants were a median 2% above those of a method in VASP, whose static constant erred by about 25% against measured oxides. That one was 1.6 to 1.8 times too high for five of nine films with much La or Zr, and only 0.4 to 0.6 of the four highest measured constants, those of Nb₂O₅, SrTa₂O₆, LaLuO₃ and a bismuth borate.", "electronic_dielectric_constant": 4.34, "static_dielectric_constant": 19.9, "mean_born_charges_e": {"Hf": 5.13, "La": 4.25, "O": -2.53, "Ti": 4.17, "Zr": 5.03}}, "run_times": ["r²SCAN+rVV10 relaxation, perturbation theory with a field and Allen–Feldman sums in our DFT code (103 atoms): 791 s on 16 vCPUs (AMD EPYC)."]}